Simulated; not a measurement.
{"formula": "CrSn2F6", "space_group": "P-1", "property": "refractive index and optical absorption", "method": {"name": "r²SCAN+U+rVV10 by independent particles, moved to HSE06's gap, without excitons, local fields, phonons or spin–orbit coupling", "program": "dft", "known_error": "We have no test on magnets, and in our tests on 54 other crystals with direct gaps over 1.2 eV, it missed the refractive index measured below the gap by 3% on average."}, "notes": ["In a magnet one shift for all transitions is crude, and those within an ion's own shell, which colour many such crystals, are missing. Local fields would lower the index and the absorption most for light polarised perpendicular to its layers. In our tests on four layered semiconductors, that index less the one within the layers was 0.2 to 0.6 too high, so a large birefringence may be half the real one, and a small one many times too small or of the wrong sign.", "The onsets share the error of HSE06's gap. In our tests on 44 magnetic insulators of 3d metals, HSE06 missed the measured gap, mostly an edge of absorption, by 0.7 eV on average, and was usually too wide.", "The remaining notes are on the crystal's structure and ground state.", "In our tests on five chlorides and bromides, the gap in r²SCAN with a U was up to 1.5 eV too narrow. We have tested no fluoride, whose gap may be several eV too narrow.", "r²SCAN+U+rVV10 can choose the wrong magnetic order, or give one to a crystal that really has none."], "caution": "The crystal's structure or ground state is in some doubt; see the notes after the results.", "values": {"refractive_index_at_long_wavelengths": 1.79, "electronic_permittivity": 3.2, "refractive_index_at_589_nm": 1.84, "refractive_index_at_589_nm_by_polarisation": {"at 36° from a": 1.78, "at 44° from c": 1.79, "at 31° from b": 1.94}, "birefringence_at_long_wavelengths": 0.137, "birefringence_at_589_nm": 0.166, "abbe_number": 22, "onset_of_direct_absorption_at_1_per_μm_eV": 3.35, "onset_above_band_gap_eV": 0.24, "onset_of_direct_absorption_at_10_per_μm_eV": 5.28, "direct_absorption_at_589_nm_per_μm": 0, "efficiency_of_an_ideal_solar_cell_0.5_μm_thick_by_direct_absorption_percent": 1.9}, "structure": {"cell": {"a": 4.71, "b": 5.232, "c": 6.031, "alpha": 70.01, "beta": 84.27, "gamma": 91.94}, "sites": [["Cr", "1a", 0, 0, 0], ["Sn", "2i", 0.334, 0.3601, 0.3089], ["F", "2i", -0.0705, 0.3056, 0.7147], ["F", "2i", -0.0539, 0.2236, 0.2103], ["F", "2i", 0.5567, 0.721, 0.0278]], "relaxed_in": "r²SCAN+U+rVV10 (U = 1 eV on Cr)", "starting_structure": "a calculated one from the Alexandria database"}, "ground_state": {"method": "r²SCAN+U+rVV10", "program": "dft", "energy_above_hull_meV_per_atom": 73, "magnetic_order": "antiferromagnetic", "kind_of_order_is_decided_in_this_method": false}, "notes_on_the_results": {"notes": ["Every transition is moved up by 1.15 eV, which makes the least direct gap 3.17 eV, as in HSE06. The band gap in HSE06 is 3.12 eV, and without phonons nothing is absorbed between the two.", "The transition across r²SCAN+U+rVV10's least direct gap is forbidden or nearly so: its Kane energy 2|p|²/m is under 0.01 eV. The first transition at that point whose mean Kane energy is 1 eV or more lies 2.30 eV higher.", "Some polarisation reaches 1 per μm at 3.28 eV, and at 3.74 eV all of them do, a spread of 0.47 eV. The first polarisation lies at 45° from a and the last at 44° from a, 87° apart.", "Up to 10 eV, the mean ε₂, smoothed, has peaks of 4.8 at 5.8 eV, 3.3 at 7.1 eV and 2.6 at 8.9 eV.", "Sunlight (AM1.5G) offers 1.3 mA/cm² above the band gap of 3.12 eV, of which a film 500 nm thick on a mirror, with no reflection at its front, absorbs 0.7 by direct transitions. With only the radiative loss of a perfect absorber with that gap, a film's efficiency would be 1.9%.", "The remaining notes are on the crystal's structure and ground state.", "The crystal's relaxation moved far from the starting structure.", "The magnetic order is undecided, since the lowest states are too close to rank with confidence.", "The gap depends on the order: in r²SCAN+U+rVV10 and on the same k-points, another state, with a net moment of 4.0 μB per formula unit, has a gap that is 0.10 eV narrower."]}, "run_times": {"this_property": ["HSE06 single point with band energies (18 atoms, 24 k-points, bands at 6 k-points, spin-polarised): 46 s on 16 vCPUs (AMD EPYC).", "r²SCAN+U+rVV10 single point with independent-particle optics, 2 runs (18 atoms, 144 k-points, spin-polarised): 48 s (1 k-point for the optics, 37 empty bands) and 18 min (68 empty bands) on 16 vCPUs (AMD EPYC).", "Together these used 5.2 vCPU-hours."]}}